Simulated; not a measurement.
{"formula": "Na2Ga2GeS6", "space_group": "Fdd2", "property": "relaxed structure and ground state", "method": {"name": "BEEF-vdW", "program": "VASP 6.6.1", "in_general": "The crystal is relaxed with density functional theory in VASP, a plane-wave PAW code, using BEEF-vdW, a nonlocal van der Waals functional that was trained on molecules, solids and surfaces, with spin. DFT starts from a learned potential's guess (PET-MAD or PET-OMat) where that lies near the starting structure, and from the starting structure too where the guess goes far. A few collinear magnetic orders are tried wherever a moment survives, and the relaxation keeps the starting symmetry unless such an order lowers it. All this is at 0 K, for perfectly ordered crystals, without zero-point energy, spin–orbit coupling or a Hubbard U. VASP gives the energies, forces and stresses, and our own optimiser moves the atoms and the cell, with the stress corrected for the finite cutoff."}, "values": {"volume_Å3_per_atom": 24.7, "density_g_per_cm3": 2.75, "formation_energy_eV_per_atom": -0.847, "band_gap_eV": 2.6, "least_direct_gap_eV": 2.6, "magnetic_order": "none"}, "structure": {"cell": {"a": 12.704, "b": 23.073, "c": 7.416}, "sites": [["Na", "16b", 0.0844, 0.2061, 0], ["Ga", "16b", 0.1081, 0.1174, 0.5391], ["Ge", "8a", 0, 0, 0.255], ["S", "16b", 0.0514, 0.4258, 0.5818], ["S", "16b", 0.0663, 0.3619, 0.0707], ["S", "16b", 0.1104, 0.2741, 0.6775]], "relaxed_in": "BEEF-vdW", "starting_structure": "a measured one from the Crystallography Open Database", "before_relaxation": {"space_group": "Fdd2", "cell": {"a": 12.405, "b": 22.73, "c": 7.274}, "sites": [["Na", "16b", 0.0814, 0.2052, 0], ["Ga", "16b", 0.1151, 0.1153, 0.5307], ["Ge", "8a", 0, 0, 0.259], ["S", "16b", 0.0478, 0.4241, 0.5792], ["S", "16b", 0.0608, 0.3635, 0.0667], ["S", "16b", 0.1069, 0.2725, 0.6837]]}}, "measured": ["Measured at an unlisted temperature: a = 12.405 Å, b = 22.730 Å and c = 7.274 Å (Yohannan and Vidyasagar, Journal of Solid State Chemistry, 2016; COD 1561497). The relaxed volume is 6.0% larger. In the measured cell, the relaxed fractional coordinates put every atom within 0.12 Å of its measured place."], "notes_on_the_results": {"notes": ["Relaxed Na₂Ga₂GeS₆: space group Fdd2, 22 atoms in the primitive cell, 24.70 Å³ per atom, 2.75 g/cm³", "Neighbours: Na has 6 S (4 at 2.84 to 2.94 and 2 at 3.55 to 3.64 Å) [1 more S at 4.03 Å]. Ga has 4 S at 2.28 to 2.35 Å [GaS₄ tetrahedron, angles 101 to 115°]. Ge has 4 S (2 at 2.24 and 2 at 2.26 Å) [GeS₄ tetrahedron]. S1 has 1 Ge at 2.24 Å, 1 Ga at 2.35 Å (Ge–S–Ga 102°) and 2 Na at 2.94 and 3.55 Å. S2 has 2 Ga at 2.28 and 2.30 Å (107° apart) and 1 Na at 2.84 Å. S3 has 1 Ge at 2.26 Å, 1 Ga at 2.34 Å (Ge–S–Ga 107°) and 2 Na at 2.84 and 2.88 Å. The shortest Ga–Ge distance is 3.56 Å, Ga–Ga 3.69 Å and Na–Ga 3.97 Å.", "Formation energy: −0.847 eV per atom, from bcc Na (space group Im-3m), α-Ga (space group Cmce), Ge (space group Fd-3m) and orthorhombic S₈ (space group Fddd).", "Magnetism: no moments survive from a start with parallel spins.", "Band gap (BEEF-vdW): 2.60 eV, direct, at Γ."]}, "run_times": {"this_calculation": ["VASP, BEEF-vdW single point, 2 runs (22 atoms): 2.5 min (48 k-points) and 2.5 min (15 k-points, spin-polarised, light settings) on 32 vCPUs (AMD EPYC).", "The learned potential PET-OMat, finite-difference Hessian to precondition DFT's relaxation (22 atoms): 11 s on 4 vCPUs (Intel Xeon).", "VASP, BEEF-vdW relaxation (22 atoms, 15 k-points, 3 steps): 3.5 min on 32 vCPUs (AMD EPYC).", "VASP, BEEF-vdW single point with band energies (22 atoms, 3×3×3 k-mesh, bands at 31 k-points): 3.8 min on 32 vCPUs (AMD EPYC).", "Together these used 6.5 vCPU-hours."]}}